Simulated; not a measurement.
{"formula": "ZnS", "space_group": "F-43m", "property": "sound speeds, the Debye temperature, and rough estimates of the thermal conductivity", "method": {"name": "Christoffel's equation for sound, starting from the crystal as relaxed in vdW-DF3-opt2", "program": "VASP 6.6.1", "run_in": "vdW-DF3-opt2", "by_quantity": ["Debye temperature, longitudinal speed of sound, transverse speed of sound: vdW-DF3-opt2, from the elastic constants"], "in_general": "The elastic constants, from strained cells in the ground state's own method, give the speeds and the Debye temperature. Cahill's model gives the conductivity of a glass, and Slack's formula a rough one for the crystal, with no scattering calculated and the anharmonicity guessed from Poisson's ratio. In our test on 51 measured crystals, with r²SCAN's elastic constants, Slack's was typically off by a factor of 2.6, either way. The ground state's own program gives the stresses. Our own scripts fit the elastic constants to them, and apply the published formulas."}, "structure": {"cell": {"a": 5.4}, "sites": [["Zn", "4a", 0, 0, 0], ["S", "4c", 0.25, 0.25, 0.25]], "relaxed_in": "vdW-DF3-opt2", "starting_structure": "a measured one from the Crystallography Open Database"}, "values": {"longitudinal_sound_speed_of_a_polycrystal_in_km/s": 5.37, "shear_sound_speed_of_a_polycrystal_in_km/s": 2.85, "Debye_mean_of_the_sound_speeds_in_km/s": 3.14, "highest_sound_speed_in_any_direction_in_km/s": 5.76, "lowest_sound_speed_in_any_direction_in_km/s": 2.21, "acoustic_impedance_of_a_polycrystal_in_MRayl": 22.1, "Debye_temperature_from_the_elastic_constants_in_K": 346, "least_lattice_thermal_conductivity_at_300_K_by_Cahill's_model_in_W/(m_K)": 0.77, "lattice_thermal_conductivity_at_300_K_by_Slack's_formula_in_W/(m_K)": 10.9}, "notes_on_the_results": {"notes": ["Sound, from the elastic constants by VASP's vdW-DF3-opt2: in a polycrystal 5.37 km/s lengthwise and 2.85 in shear, from a bulk modulus of 74.2 GPa, a shear modulus of 33.3 GPa and a density of 4.11 g/cm³. Its acoustic impedance is 22.1 MRayl.", "The three waves' speeds in km/s are 4.95, 3.37 and 3.37 along a. Over all directions they range from 2.21 to 5.76.", "Debye temperature: 346 K, from a mean speed of 3.14 km/s, which is over the single crystal's directions and weights the slowest waves most.", "Cahill's model gives 0.77 W/(m K) at 300 K for the conductivity that its lattice would have as a glass, which is roughly the least that it could have.", "Slack's formula gives 11 W/(m K) at 300 K, for 2 atoms in the primitive cell and a Grüneisen parameter of 1.80, which is only guessed from Poisson's ratio, 0.30. No scattering of phonons was calculated."]}, "run_times": {"this_calculation": ["The learned potential PET-OMat, finite-difference Hessian to precondition DFT's relaxation, 2 runs (2 atoms): 8 to 10 s each on 4 vCPUs.", "VASP, vdW-DF3-opt2 relaxation in a fixed cell for the elastic constants, 2 runs (2 atoms, 432 k-points, 2 steps): 20 to 34 s each on 16 vCPUs (AMD EPYC).", "Together these used 16 vCPU-minutes."]}}